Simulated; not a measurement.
{"formula": "CdZn4Te4S", "space_group": "Imm2", "property": "point defect", "of": {"defect": "Cd vacancy"}, "method": {"name": "DD-RSH-CAM supercell at one k-point, with the atoms held where r²SCAN+rVV10 left them after a search in PBEsol, and corrected for its size", "program": "VASP 6.6.1, with our DFT code for the band gap and the permittivities, and pydefect 0.10.1 for the correction", "known_error": "This sort of defect wasn't checked systematically, but donors' levels deeper than 0.1 eV were 0.4 eV from measured ones on average, and anion vacancies' 0.2 eV."}, "notes": ["Charges from +2 to −2 were calculated, in a supercell of 50 atoms whose images lie 10.5 Å apart. There, at one mean-value k-point, away from Γ, VASP relaxed 24 defect structures with PBEsol, and then, with r²SCAN+rVV10, the best at each charge that the defect held. A relaxation stops, often at its first step in the second functional, once it is predicted to gain under 4 meV more in the first or 8 meV in the second, and that gain is counted. One that runs out of steps may have up to 50 meV left. The size correction (after Kumagai and Oba) uses a static permittivity of 10.2 to 10.3 by axis.", "At a charge of 0 or above, the vacancy's holes can bond the anions around it in many ways. So further starting structures brought those anions together, or moved one towards the empty site. The most promising new structures, if any, were also relaxed in r²SCAN+rVV10, and count where it finds them clearly lower. A still lower one isn't ruled out.", "The remaining notes are on the crystal's structure and ground state.", "The gap in r²SCAN+rVV10 is typically 20 to 30% too narrow, by our tests.", "With spin–orbit coupling a gap in r²SCAN+rVV10 is usually too narrow, so it needn't be nearer the real one than the gap without."], "caution": "Some of these results are doubtful; see the notes after them.", "values": {"host_band_gap_eV": 2.43, "stable_charges": null, "transition_levels": [{"charges": "+2/-1", "above_valence_band_eV": null, "below_conduction_band_eV": null}, {"charges": "-1/-2", "above_valence_band_eV": 0.78, "below_conduction_band_eV": 1.65}]}, "structure": {"cell": {"a": 4.276, "b": 21.19, "c": 6.039}, "sites": [["Cd", "2a", 0, 0, 0], ["Zn", "4d", 0, 0.2031, 0.0543], ["Zn", "4d", 0, 0.4078, 0.0528], ["Te", "4d", 0, 0.1009, 0.3018], ["Te", "4d", 0, 0.3045, 0.3023], ["S", "2b", 0, 0.5, 0.2638]], "relaxed_in": "r²SCAN+rVV10", "starting_structure": "a calculated one, made by putting other elements into a structure from the Materials Project or the Crystallography Open Database and relaxing it with the learned potential PET-OMat"}, "ground_state": {"method": "r²SCAN+rVV10", "program": "our DFT code", "energy_above_hull_meV_per_atom": 28, "magnetic_order": "none"}, "notes_on_the_results": {"notes": ["VASP then ran DD-RSH-CAM on five of the defect's structures and on the perfect cell, with the atoms held. Those are the states that were stable in r²SCAN or might become so, and the hybrid hasn't tested any other charge. The valence-band top is the perfect cell's highest level, moved by r²SCAN's step from its k-point to the true top, and the gap of 2.4 eV is DD-RSH-CAM's by our DFT code. These values leave out spin–orbit coupling, which narrows the ground state's gap by 0.20 eV. DD-RSH-CAM's share of exact exchange falls from 100% at short range to 14% at long range, which is the inverse of the crystal's electronic permittivity, and is half way between at 0.4 Å.", "As the Fermi level rises through the gap, the defect's charge seems to go from +2 to −1, then −2. (+2/−1) isn't settled: at a charge of 0, a further hole may well be held like the one before it, but this method can't show by how much. The charge of +2 may not be stable at all, since the state at a charge of 0 may lie lower. (−1/−2) lies 0.78 eV above the valence-band top and 1.65 eV below the conduction-band bottom.", "Counting from the valence-band top, the study from r²SCAN+rVV10's energies, in HSE06's gap of 2.0 eV, has (0/−1) not settled; (−1/−2) at 0.71 eV. That puts (−1/−2) 1.30 eV below HSE06's conduction-band bottom. That study's energy at a charge of −1 isn't plain r²SCAN's, whose self-interaction tends to spread a carrier. The trapped hole's energy is taken from its orbital, as calculated in the same structure without that carrier.", "At a charge of −2, its 2 nearest S (at first 2.57 Å away) move about 0.1 Å inwards, and its 2 nearest Te (at first 2.81 Å away) move about 0.3 Å inwards. At a charge of −1, with one unpaired electron and 69% of the atoms' spin on two Te, its 2 nearest S (at first 2.57 Å away) move about 0.1 Å inwards, and its 2 nearest Te (at first 2.81 Å away) move by 0.1 to 0.4 Å inwards. At a charge of +2, one Te atom nearby moves 3.2 Å, into the empty site, and then has 2 S at 2.65 to 2.71 Å and 1 Te at 2.88 Å.", "With self-interaction taken out, the study in r²SCAN traps a hole 0.71 eV from the valence-band top, at a charge of −1. Methods can differ by half an eV or more on such a carrier, even on one structure.", "These further numbers aren't settled. By DD-RSH-CAM's own states, at +2, +1, −1 and −2, (+2/−1) lies 0.21 eV above the valence-band top.", "At a charge of +2 it has in effect become Te on Cd's site beside a vacancy of Te. No barrier to that change was calculated, so a plain vacancy may persist, with other levels. Only the nearest neighbours are listed, so longer bonds may be left out."]}, "run_times": {"this_property": ["Our DFT code, r²SCAN DFPT permittivity and Born charges with their ground state (10 atoms, 64 k-points, 432-point k-mesh for the density and further k-points of its own for the field's response): 1.8 min on 16 vCPUs (AMD EPYC).", "Our DFT code, RPA@r²SCAN dielectric matrix at one q-point with its ground state (10 atoms, 9 k-points, 1,141 empty bands, 150 eV screening cutoff): 83 s on 16 vCPUs (AMD EPYC).", "Our DFT code, DD-RSH-CAM single point (10 atoms, 48 k-points): 98 s on 16 vCPUs (AMD EPYC).", "Our DFT code, DD-RSH-CAM's screened stand-in single point with band energies (10 atoms, 48 k-points, bands at 1 k-point): 2.8 min on 16 vCPUs (AMD EPYC).", "Our DFT code, r²SCAN single point (10 atoms, 36 k-points): 5 s on 4 vCPUs (AMD EPYC 9R45).", "Our DFT code, r²SCAN single point (10 atoms, 200 k-points): 8 s on 16 vCPUs (Intel Xeon).", "Our DFT code, r²SCAN single point with band energies, 3 runs (10 atoms): from 15 s (36 k-points, bands at 4 k-points) to 32 s (36 k-points, bands at 60 k-points) on 4 vCPUs (Intel Xeon), summing to 68 s.", "Our DFT code, HSE06 single point with band energies (10 atoms, 48 k-points, bands at 1 k-point): 57 s on 16 vCPUs (AMD EPYC).", "Our DFT code, r²SCAN DFPT Γ-point phonons, permittivity and Born charges with their ground state (10 atoms, 64 k-points, 432-point k-mesh for the density and further k-points of its own for the field's response): 7 s on one H100 GPU.", "pydefect, finite-size charge corrections, 33 runs: 2 to 3 s each on 4 vCPUs, summing to 79 s.", "Its runs, timed or not, include those on the perfect crystal, and the semilocal search for the defect's structures."]}}